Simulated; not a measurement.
{"formula": "Rb6OBr4", "space_group": "R-3c", "property": "Bader charges", "method": {"name": "r²SCAN+rVV10, with Bader's analysis of the density", "program": "our DFT code", "known_error": "In our tests on over 100 crystals, our DFT code's and VASP's mean charges of an element differed by 0.01 e in the median, and by about 0.3 e at most, in perchlorates, where our DFT code's match a calculation with all the electrons."}, "notes": ["A Bader charge is not an oxidation state: in a salt it's usually smaller, and in an alloy it also counts how the atoms share the space.", "Our own script averages the atoms' charges, and gives any maximum of the density on a bond between two like atoms of a non-metal or metalloid to those atoms.", "The remaining notes are on the crystal's structure and ground state.", "The gap in r²SCAN+rVV10 is typically 20 to 30% too narrow, by our tests."], "structure": {"cell": {"a": 12.864, "c": 16.465}, "sites": [["Rb", "36f", 0.0253, 0.1823, 0.4041], ["O", "6b", 0, 0, 0], ["Br", "6a", 0, 0, 0.25], ["Br", "18e", 0.3711, 0, 0.25]], "relaxed_in": "r²SCAN+rVV10", "starting_structure": "a measured one from the Crystallography Open Database"}, "values": {"mean_charges_e": {"Rb": 0.81, "O": -1.49, "Br": -0.84}, "mean_basin_volumes_Å3": {"Rb": 28.7, "O": 19.6, "Br": 47.0}}, "ground_state": {"method": "r²SCAN+rVV10", "program": "our DFT code", "energy_above_hull_meV_per_atom": 0, "magnetic_order": "none"}, "notes_on_the_results": {"notes": ["The basins leave out 3% of the cell, where the density is under 0.001 electrons per bohr³."]}, "run_times": {"this_property": ["Our DFT code, r²SCAN+rVV10 single point with Bader charges (22 atoms, 54 k-points): 14 s on 16 vCPUs (AMD EPYC)."]}}